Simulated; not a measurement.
{"what": "the Si 2p and O 1s XPS lines at a defect", "defect": "a dangling bond on Si, backed by two Si and one Ge (a model of the Pb1 centre)", "place": "1.0 Å into the Si₀.₇₅Ge₀.₂₅ from interface 1, strained Si₀.₇₅Ge₀.₂₅(001) under SiO₂", "stack": "SiO₂ on strained Si₀.₇₅Ge₀.₂₅(001)", "series": ["XPS lines: the dangling bonds of one stack, in a stack of SiO₂ on strained Si₀.₇₅Ge₀.₂₅(001)", "XPS lines: the dangling bond left at site 109 in a stack of SiO₂ on Si(001) (model 3), and in stacks of the same bonding, by the channel's share of Ge"], "model": "The clean cell has 208 atoms and is 10.9 × 10.9 Å in the plane. It repeats 18 Å of Si₀.₇₅Ge₀.₂₅ and 12 Å of amorphous SiO₂, with no vacuum. In the plane the Si₀.₇₅Ge₀.₂₅ has r²SCAN's lattice constant of Si (a = 5.444 Å). The alloy is ordered, but its atoms that bond to the film's anions are all Si, and so are those that bear H. Its band edges are those of a 16-atom cell of another order, which in r²SCAN lay within 0.06 eV (about 10% of the gap) of the mean of six random 64-atom ones. The film is one small, fully bonded network of about 2.2 g/cm³, which stands in for the glass. The channel's atoms with one, two and three bonds to O number 2, 5 and 2 at interface 1, and 2, 5 and 0 at interface 2. The cell has the bonds of a model of SiO₂ on Si(001). That is one of 48 networks that were annealed by switching bonds under a model of springs, with six H atoms on chosen sorts of site. The learned potential PET-MAD relaxed the lowest, and r²SCAN chose among eight for a low energy, a clean gap, a small field in the channel and a usual density. The cell was aged until 47 anneals and pushes with PET-MAD proposed nothing that r²SCAN put 0.01 eV lower. r²SCAN then relaxed its atoms and its period. A real interface has many local structures, and this is only one. The disorder of so small a cell leaves a built-in field of about 0.5 V/nm in the film, in HSE06, which shifts its levels with depth. The alloy's order has two planes of pure Si and two of half Ge in turn, which a trend with depth will follow. The three planes beside interface 2 have no Ge.", "method": "XPS binding energies by ΔSCF in VASP 6.6.1, with plane waves to 420 eV and PAW potentials, in the screened hybrid HSE06, the meta-GGA r²SCAN and the GGA PBEsol, each self-consistent. A binding energy is the total energy with one core electron taken from one atom, less the ground state's, with the atoms held. The valence electrons relax about the hole. The hole is spherical and has no spin, and the other core electrons are frozen, so there are no multiplets, spin–orbit splittings, satellites or widths. The structures were relaxed beforehand in our DFT code's HSE06. The runs have the one k-point (¼, ¼, ¼). The electron leaves the cell, and the hole's periodic images are removed by this study's own solution of Komsa and Pasquarello's model, with the layers' calculated optical permittivities. That leaves a lone hole at its nearest interface, with the thick layer on each side going on for ever, and with any layer of under 8.5 Å between them as it is. No layer has free carriers. The defect has the lowest form that a search found near its site, from starts that were built by rule or proposed by learned potentials. It's named as it was built, and its bonds show what it became. Only a few of the added and near atoms have a hole. Most near ones were picked for a bond to an added atom or for the largest change of their potential in our DFT code, so they aren't typical. Each charge has the spin that a search for lower electronic states found in our DFT code, and keeps it with the hole. Of the charges that stayed at the defect, those given are up to three that HSE06 has lowest as the Fermi level crosses the gap of Si₀.₇₅Ge₀.₂₅, with the one at its top, and the neutral one of a bare O vacancy. None under −4 was tried, and those over +4 only for some impurities and added protons. The defect's own images are removed by that model too, with static permittivities, and its cell is lined up with the clean stack at the far atoms. The PAW files are Ge_d_GW, H, O and Si_GW. VASP's warning from BRMIX comes once, as a charged cell's run starts from neutral atoms' densities, and is harmless there. Where mixing didn't settle, a run went on by direct minimisation, and any error from FEXCP is that first try's.", "known_errors": "Against measurements, this study's HSE06 values (r²SCAN's at metals) were off on average by 0.32 eV (28.4%) in 55 shifts of atoms at interfaces or defects (with the right sign in 50 of the 51 of 0.3 eV or more), 0.33 eV (12.1%) in 16 shifts between layers (with the right sign in 16 of the 16 of 0.3 eV or more) and 0.42 eV (42% of a typical shift of 1 eV) in 38 lines counted from another element's or from a metal's Fermi level. Our marks are 25% with nine right signs in ten for each of the first two groups, and 0.5 eV for the third. By those, the first misses. Without GeO₂'s values, whose miss led us to change Ge's PAW file, the first group was 0.29 eV (26.6%) off, and the first misses. 49 more measured values have no calculated one. A measured peak's assignment to a bonding is itself often inferred, and some were measured on another shell, as Ga's and Ge's 3d. Of the shifts in the first two groups, Si's 36 were 0.20 eV (10.8%) off; O's 12 were 0.50 eV (32.1%) off. As a test of the frozen core, HSE06's shifts between gas molecules were set against all-electron ΔSCF in PySCF: Si 2p was, on average over 5 shifts, 0.26 eV (12%) too large; O 1s was, on average over 15 shifts, 0.02 eV (1%) off. In r²SCAN, a cell of twice the area moved six shifts in three clean stacks by up to 0.04 eV (4% of a shift of 1 eV), and a 4 × 4 mesh of k-points by up to 0.01. A shift between two layers includes this model's interface dipole. Its error can only be judged from the band offsets, which have the functional's own error too. Over this study's defects the size checks average 0.02, 0.03 and 0.07 eV at charges 0, ±1 and ±2 (about 9, 3 and 6% of the initial-state changes), though far-reaching forms have none. At ±3 and ±4, where few have one, the correction for the defect's images averages 0.4 eV (25%). No higher charge has one, so those are the least sure. ", "notes": ["An unpaired electron splits the lines of the atoms that it lies on, and the values are of the mean.", "No value is given where it wasn't run, as r²SCAN's hole had drawn electrons into an empty level. That is so in HSE06 for Si102 in charge 0.", "No value is given where the hole pulls an empty level under the filled ones, and draws electrons into it, which sudden photoemission need not do. That is so in r²SCAN and PBEsol for Si102 in charge 0."], "conventions": "A shift is positive where the binding energy is higher, and counts from a layer's mean line in the clean stack: Si 2p from that of the Si₀.₇₅Ge₀.₂₅ and O 1s from that of the amorphous SiO₂. A mean line is that of the layer's regular inner atoms, with their mean initial state and the mean screening of up to three of them. A shift's initial-state part is that of the core's Kohn–Sham level in the ground state, and its final-state part is the rest, which comes from how the hole is screened. Each binding energy is calculated as a difference from the same line in a gas, and put on an absolute scale by the measured Si 2p at 107.3 eV in SiH₄ (as given in Ozaki, arXiv:1607.05544, 2016) and O 1s at 539.9 eV in H₂O (as given in Huang, J. Chem. Theory Comput., 20, 7990, 2024). A shift uses no measured value. The valence edge of Si₀.₇₅Ge₀.₂₅ is its bulk's, at the layer's middle in the clean stack, in each functional's own bands, and a crystal's includes spin–orbit coupling. Its distance from this cell's last filled level is our DFT code's, with r²SCAN's for PBEsol. A measurement from the Fermi level is higher by that level's height over the edge. An IAO charge is an atom's charge in our DFT code's intrinsic atomic orbitals, in HSE06, without the hole. Atoms keep their numbers in the clean stack. A depth counts from the plane that divides two layers, which an interface's own atoms can lie on either side of. Both interfaces are strained Si₀.₇₅Ge₀.₂₅(001) under SiO₂. Added atoms follow the last. A change is an atom's binding energy with the defect, less its own in the clean stack. Places in Å count from the defect's centre, with z across the layers. A size check is what a cell of twice the area, relaxed again, would add to a line's initial-state part, going by the potential at that atom in our DFT code's HSE06. The values don't include it.", "mean_lines_of_the_clean_stack": [{"line": "Si 2p", "layer": "Si₀.₇₅Ge₀.₂₅", "inner_atoms": 56, "of_which_a_hole_counts_in_the_mean": 1, "shift_eV": "the zero", "Si 2p binding energy from the valence edge of Si₀.₇₅Ge₀.₂₅, eV": {"HSE06": 99.41, "r²SCAN": 99.53, "PBEsol": 99.84}, "standard_deviation_of_their_initial_state_shifts_in_PBEsol_eV": 0.09, "slope_of_the_layer's_initial_state_shifts_along_z_in_PBEsol_eV_per_nm": -0.04, "part of the line that is screening by the other layers, in the continuum model, eV": 0.02}, {"line": "Si 2p", "layer": "amorphous SiO₂", "inner_atoms": 17, "of_which_a_hole_counts_in_the_mean": 3, "shift_eV": {"HSE06": 4.19, "r²SCAN": 4.3, "PBEsol": 3.9}, "Si 2p binding energy from the valence edge of Si₀.₇₅Ge₀.₂₅, eV": {"HSE06": 103.6, "r²SCAN": 103.83, "PBEsol": 103.75}, "standard_deviation_of_their_initial_state_shifts_in_PBEsol_eV": 0.22, "slope_of_the_layer's_initial_state_shifts_along_z_in_PBEsol_eV_per_nm": 0.67, "part of the line that is screening by the other layers, in the continuum model, eV": -0.24}, {"line": "O 1s", "layer": "amorphous SiO₂", "inner_atoms": 28, "of_which_a_hole_counts_in_the_mean": 3, "shift_eV": "the zero", "O 1s binding energy from the valence edge of Si₀.₇₅Ge₀.₂₅, eV": {"HSE06": 532.59, "r²SCAN": 532.88, "PBEsol": 533.03}, "standard_deviation_of_their_initial_state_shifts_in_PBEsol_eV": 0.15, "slope_of_the_layer's_initial_state_shifts_along_z_in_PBEsol_eV_per_nm": 0.67, "part of the line that is screening by the other layers, in the continuum model, eV": -0.24}], "the_same_atoms_in_the_clean_stack": [{"atom": "Si102", "place": "1.0 Å into the Si₀.₇₅Ge₀.₂₅ from interface 1", "bonds_angstrom": {"H109": 1.473, "Si97": 2.332, "Si94": 2.335, "Ge91": 2.365}, "iao_charge": 0.02, "Si 2p shift, eV": {"HSE06": -0.04, "r²SCAN": -0.01, "PBEsol": -0.06}, "parts_of_PBEsol's_shift_eV": {"initial_state": -0.4, "final_state": 0.34}}, {"atom": "O197", "place": "0.8 Å into the amorphous SiO₂ from interface 1", "bonds_angstrom": {"Si138": 1.61, "Si97": 1.616}, "bond_angles_degrees": [150], "iao_charge": -0.91, "O 1s shift, eV": {"HSE06": -0.64, "r²SCAN": -0.64, "PBEsol": -0.63}, "parts_of_PBEsol's_shift_eV": {"initial_state": 0.03, "final_state": -0.66}}], "with_the_defect": [{"charge": "0", "net_spin_moment_mu_B": 1, "hirshfeld_spins_in_dft's_HSE06": {"Si102": 0.57}, "Fermi levels at which our DFT code's HSE06 has it lowest of the charges that stayed at the defect, in eV over the valence edge of Si₀.₇₅Ge₀.₂₅ where that layer comes nearest, in a gap of 0.91 eV": [0.0, 0.79], "place": "1.0 Å into the Si₀.₇₅Ge₀.₂₅ from interface 1", "atoms_with_a_hole": [{"atom": "Si102", "which": "0.0 Å from the defect's centre", "place": "1.0 Å into the Si₀.₇₅Ge₀.₂₅ from interface 1", "bonds_angstrom": {"Si94": 2.317, "Si97": 2.336, "Ge91": 2.355}, "bond_angles_degrees": [108, 108, 113], "iao_charge": -0.09, "size_check_eV": 0.0}, {"atom": "O197", "which": "3.2 Å from the defect's centre", "place": "0.8 Å into the amorphous SiO₂ from interface 1", "bonds_angstrom": {"Si138": 1.608, "Si97": 1.614}, "bond_angles_degrees": [149], "iao_charge": -0.91, "O 1s shift, eV": {"HSE06": -0.69, "r²SCAN": -0.7, "PBEsol": -0.71}, "parts_of_PBEsol's_shift_eV": {"initial_state": -0.01, "final_state": -0.7}, "change_eV": {"HSE06": -0.04, "r²SCAN": -0.06, "PBEsol": -0.08}, "parts_of_PBEsol's_change_eV": {"initial_state": -0.04, "final_state": -0.04}, "size_check_eV": 0.01}], "near_atoms_angstrom": {"Si102": [0.0, 0.0, 0.0], "Si94": [-1.66, -1.02, -1.26], "Si97": [1.61, -1.61, 0.53], "Ge91": [1.07, 1.77, -1.13], "O197": [1.13, -2.39, 1.86], "O108": [3.12, -0.99, 0.52], "O152": [-2.39, 0.75, 2.17], "O107": [1.88, -2.74, -0.59], "Si81": [2.41, 0.38, -2.52], "O191": [-0.39, 2.72, 2.25], "Si86": [-0.41, -2.38, -2.69], "Si101": [-2.72, -2.52, 0.19], "Si125": [-1.97, 2.31, 2.43], "O171": [-3.23, -1.68, 1.5], "Si85": [-3.05, 0.46, -2.45], "Si99": [2.7, 2.91, 0.18], "Si88": [-0.38, 3.14, -2.45]}, "PBEsol's initial-state changes of the near atoms' lines, with no hole, eV": {"Si102 2p": 0.21, "Si94 2p": 0.01, "Si97 2p": 0.06, "Ge91 2p": 0.04, "O197 1s": -0.04, "O108 1s": 0.0, "O152 1s": 0.05, "O107 1s": 0.01, "Si81 2p": 0.05, "O191 1s": 0.02, "Si86 2p": 0.03, "Si101 2p": -0.02, "Si125 2p": 0.01, "O171 1s": -0.01, "Si85 2p": -0.02, "Si99 2p": 0.01, "Si88 2p": -0.01}}, {"charge": "−1", "net_spin_moment_mu_B": 0, "Fermi levels at which our DFT code's HSE06 has it lowest of the charges that stayed at the defect, in eV over the valence edge of Si₀.₇₅Ge₀.₂₅ where that layer comes nearest, in a gap of 0.91 eV": [0.79, 0.91], "place": "0.7 Å into the Si₀.₇₅Ge₀.₂₅ from interface 1", "atoms_with_a_hole": [{"atom": "Si102", "which": "0.0 Å from the defect's centre", "place": "0.7 Å into the Si₀.₇₅Ge₀.₂₅ from interface 1", "bonds_angstrom": {"Si97": 2.337, "Si94": 2.346, "Ge91": 2.391}, "bond_angles_degrees": [98, 99, 102], "iao_charge": -0.36, "Si 2p shift, eV": {"HSE06": -1.63, "r²SCAN": -1.58, "PBEsol": -1.38}, "parts_of_PBEsol's_shift_eV": {"initial_state": -1.45, "final_state": 0.07}, "change_eV": {"HSE06": -1.59, "r²SCAN": -1.57, "PBEsol": -1.32}, "parts_of_PBEsol's_change_eV": {"initial_state": -1.05, "final_state": -0.27}, "size_check_eV": -0.02}, {"atom": "O197", "which": "3.2 Å from the defect's centre", "place": "0.8 Å into the amorphous SiO₂ from interface 1", "bonds_angstrom": {"Si138": 1.598, "Si97": 1.642}, "bond_angles_degrees": [146], "iao_charge": -0.92, "O 1s shift, eV": {"HSE06": -1.39, "r²SCAN": -1.35, "PBEsol": -1.25}, "parts_of_PBEsol's_shift_eV": {"initial_state": -0.51, "final_state": -0.74}, "change_eV": {"HSE06": -0.74, "r²SCAN": -0.72, "PBEsol": -0.63}, "parts_of_PBEsol's_change_eV": {"initial_state": -0.54, "final_state": -0.09}, "size_check_eV": -0.04}], "near_atoms_angstrom": {"Si102": [0.0, 0.0, 0.0], "Si97": [1.65, -1.65, 0.17], "Si94": [-1.41, -1.09, -1.52], "Ge91": [1.16, 1.53, -1.43], "O152": [-2.38, 0.67, 1.97], "O197": [1.27, -2.54, 1.5], "O191": [-0.29, 2.66, 1.98], "O108": [3.19, -1.07, 0.17], "O107": [1.98, -2.8, -0.95], "Si125": [-1.86, 2.2, 2.13], "Si101": [-2.56, -2.59, -0.15], "O171": [-3.11, -1.77, 1.16], "Si81": [2.54, 0.27, -2.87], "Si99": [2.78, 2.76, -0.18], "Si86": [-0.3, -2.5, -3.02], "Si85": [-2.88, 0.31, -2.74], "Si123": [-3.6, -0.4, 1.84]}, "PBEsol's initial-state changes of the near atoms' lines, with no hole, eV": {"Si102 2p": -1.05, "Si97 2p": -0.52, "Si94 2p": -0.48, "Ge91 2p": -0.52, "O152 1s": -0.41, "O197 1s": -0.54, "O191 1s": -0.38, "O108 1s": -0.49, "O107 1s": -0.47, "Si125 2p": -0.27, "Si101 2p": -0.38, "O171 1s": -0.34, "Si81 2p": -0.4, "Si99 2p": -0.37, "Si86 2p": -0.4, "Si85 2p": -0.32, "Si123 2p": -0.3}}], "agreement_of_the_functionals_on_the_changes": {"margin": 0.1, "all methods": {"on_each_atom's_sign": {"agree": 2, "disagree": 0, "too_close_to_tell": 1}, "on_each_pair's_order": {"agree": 3, "disagree": 0}}, "r²SCAN against HSE06": {"on_each_atom's_sign": {"agree": 2, "disagree": 0, "too_close_to_tell": 1}, "on_each_pair's_order": {"agree": 3, "disagree": 0}, "mean_difference": 0.00667, "mean_absolute_difference_as_percent_of_the_mean_size": 2.5, "mean_absolute_difference_in_changes_between_atoms_as_percent_of_their_mean_size": 2.6}, "PBEsol against HSE06": {"on_each_atom's_sign": {"agree": 2, "disagree": 0, "too_close_to_tell": 1}, "on_each_pair's_order": {"agree": 3, "disagree": 0}, "mean_difference": 0.113, "mean_absolute_difference_as_percent_of_the_mean_size": 17.7, "mean_absolute_difference_in_changes_between_atoms_as_percent_of_their_mean_size": 20.0}}, "median minutes for one hole on 32 CPUs, with each functional starting from the last one's orbitals": {"PBEsol": 4.2, "r²SCAN": 5.4, "HSE06": 23.8}, "run_times": ["single points of the ground state in VASP, in PBEsol, then r²SCAN, then HSE06, 3 runs (207 to 208 atoms): 2,430 to 2,997 s each on 32 vCPUs (AMD EPYC, Intel Xeon).", "single points with a core hole in VASP, in PBEsol, then r²SCAN, then HSE06, 12 runs (207 to 208 atoms): 1,120 to 3,262 s each on 32 vCPUs (AMD EPYC, Intel Xeon).", "single points with a core hole in VASP, in PBEsol, then r²SCAN (207 atoms): 656 s on 32 vCPUs (AMD EPYC)."]}